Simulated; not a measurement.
{"formula": "BeS", "space_group": "F-43m", "property": "point defect", "of": {"defect": "N on S's site"}, "method": {"name": "r²SCAN supercell at one k-point, searched from several starting structures in PBEsol, corrected for its size, and set against HSE06's band edges", "program": "VASP 6.6.1, with our DFT code for the band edges and the permittivity, and pydefect 0.10.1 for the correction", "known_error": "Twenty-four acceptors' levels were 0.26 eV from measured ones on average, and mostly too deep, and localised holes were up to 0.8 eV too deep; formation energies were 0.5 eV off for Schottky and Frenkel pairs, nearly all in halides, and a like calculation of neutral oxygen vacancies was 0.8 eV off."}, "notes": ["Charges from +1 to −1 were calculated, in a supercell of 54 atoms whose images lie 10.3 Å apart. There, at one mean-value k-point, away from Γ, VASP relaxed eight defect structures with PBEsol, and then, with r²SCAN, the best at each charge that the defect held. A relaxation stops, often at its first step in the second functional, once it is predicted to gain under 4 meV more in the first or 8 meV in the second, and that gain is counted. One that runs out of steps may have up to 50 meV left. The size correction (after Kumagai and Oba) uses a static permittivity of 7.1.", "The remaining notes are on the crystal's structure and ground state.", "The gap in r²SCAN is typically 20 to 30% too narrow, by our tests."], "caution": "Some of these results are doubtful; see the notes after them.", "values": {"host_band_gap_eV": 4.09, "stable_charges": [0, -1], "further_charges_may_be_stable": true, "transition_levels": [{"charges": "0/-1", "above_valence_band_eV": 0.61, "below_conduction_band_eV": 3.48}], "formation_energy_with_fermi_level_at_valence_band_top_eV": {"+1": 2.94, "0": 2.55, "-1": 3.15}, "formation_energy_with_fermi_level_in_mid_gap_eV": 1.11, "growth_for_these_energies": {"favours_the_defect": "most", "chemical_potentials_from_elements_at_0_K_eV": {"N": -1.03, "S": -1.1}, "in_equilibrium_with": ["N₂ gas at 1000 K and 1 bar", "solid Be₃N₂ from the Materials Project"]}, "unpaired_electrons": {"0": 1, "-1": 0}}, "structure": {"cell": {"a": 4.869}, "sites": [["Be", "4a", 0, 0, 0], ["S", "4c", 0.25, 0.25, 0.25]], "relaxed_in": "r²SCAN", "starting_structure": "a measured one from the Crystallography Open Database"}, "ground_state": {"method": "r²SCAN", "program": "our DFT code", "energy_above_hull_meV_per_atom": 0, "magnetic_order": "none"}, "notes_on_the_results": {"notes": ["Aligned by the mean electrostatic potential, HSE06's valence-band top lies 0.45 eV below r²SCAN's, and its conduction-band bottom 0.05 eV above r²SCAN's, whose gap is 3.60 eV with the supercell's settings. Unless it is said below, a deep level stays put while those edges move, so its depth changes by that edge's shift.", "At the level (0/−1) the hole is localised on a single S (one with 4 Be neighbours), though it is at the point of spreading. Its energy is taken from the orbital that it empties, in the distorted cell with that orbital filled, since r²SCAN would spread it out, and moves with the valence-band top from r²SCAN to HSE06. In our tests holes that spread this far over their neighbours came out 0.2 to 0.3 eV too deep in a cell of the usual size. It isn't known whether the defect can turn positive, since no starting structure put a second hole into the first one's distortion.", "At a charge of −1, it has 4 Be at 1.70 Å, where S had 4 Be at 2.11 Å. At a charge of 0 the defect has the localised hole. 40% of its orbital is on one S, with 28% in all on three more S nearby. The first S's 4 bonds to Be, of 2.09 to 2.23 Å, change by between −0.01 and +0.45 Å. The S moves 0.29 Å relative to those neighbours.", "At a charge of +1 it or the atoms near it can rearrange, but the best such structure that was found misses being stable by 0.39 eV where it comes nearest: it has 3 Be at 1.72 to 1.78 Å and 1 S at 1.83 Å, where S had 4 Be at 2.11 Å, and lies 0.9 Å off the site, and one S atom has moved 0.8 Å towards the defect's site.", "The following capture's numbers are only for information, and aren't settled, since the carrier is loosely trapped, and in GaN such a one's emission came out 0.8 eV too low. At a charge of 0 the defect can capture an electron from the conduction-band bottom, which frees 3.48 eV. The atoms then move, by 1.7 amu^½ Å in mass-weighted distance, and give 0.72 eV to phonons, so the emission peaks at 2.77 eV. Of that relaxation, 0.16 eV is the correction for the cell's size, mostly for the ions' polarisation beyond it. The motion and its forces are only those within the cell. By the forces that set off that motion, the phonons' mean energy is 55 meV, and so the Huang–Rhys factor is 13. That makes the band 0.47 eV wide at half its height in the cold, and 0.53 eV at 300 K. The two states' parabolas cross 2.7 eV up, which is the classical barrier to capture without light. Any error in HSE06's gap passes into these energies.", "N₂ is taken as no richer than at 1000 K and 1 bar, and all else is at 0 K. With the Fermi level less than 0.94 eV below the conduction-band bottom its energy is below zero, so it would form until it had pushed the Fermi level back.", "Only the nearest neighbours are listed, so longer bonds may be left out. HSE06 often makes so wide a gap too narrow, by a few tenths of an eV or, in the widest, by over 2 eV, so levels may lie further from one edge or both than is given, and one just inside the true gap may be missed. The edges' error also passes into the formation energies of charged states, and of those with a shallow or localised carrier."]}, "run_times": {"this_property": ["Our DFT code, r²SCAN single point (2 atoms, 7×7×7 k-mesh): 1 s on 4 vCPUs (Intel Xeon).", "Our DFT code, HSE06 single point with band energies (2 atoms, 6×6×6 k-mesh, bands at 2 k-points): 3 s on 16 vCPUs (AMD EPYC).", "Our DFT code, r²SCAN single point with band energies (2 atoms, 9×9×9 k-mesh, bands at 4 k-points): 2 s on 4 vCPUs (AMD EPYC).", "Our DFT code, r²SCAN DFPT Γ-point phonons, permittivity and Born charges with their ground state (2 atoms, 7×7×7 k-mesh, 8×8×8 k-mesh for the field's response in a reduced basis): 19 s on 4 vCPUs (AMD EPYC).", "pydefect, finite-size charge corrections, 10 runs: 2 to 3 s each on 4 vCPUs (AMD EPYC), summing to 27 s.", "Its runs, timed or not, include those on the perfect crystal, and any on an element, but not those behind its hull of competing phases."]}}